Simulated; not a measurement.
{"formula": "TaSi2", "space_group": "P6_422", "property": "electron–phonon coupling and superconductivity", "method": {"name": "Harmonic phonons and their coupling to the electrons by linear response in r²SCAN, without spin–orbit coupling, and then the isotropic Eliashberg equations, with an assumed μ* of 0.13, the conventional value (arXiv:cond-mat/9604124), which we take at the phonons' root mean square energy", "program": "dft", "known_error": "In our tests on 39 superconductors it gave 0.3 to 5.5 times the measured transition temperature, and typically 1.3 times, on 20 its λ was typically 1.5 times the value inferred from experiment, and a few metals that hardly superconduct, or don't, got transitions of up to 12 K."}, "notes": ["The mesh of phonons stands for a supercell 13 Å wide. The electrons' smearing of 0.4 eV, with which the phonons were calculated, can hide a weak charge-density wave.", "Spin–orbit coupling is left out, which may matter with Ta.", "A transition temperature of zero means that none was found down to 0.1 K.", "Our own script gets the gap at 0 K, which is Δ and not 2Δ, from the isotropic transition by Mitrović's fit, the coherence length from that gap, and the penetration depth from λ and the plasma energy, as means over directions for a crystal without defects."], "caution": "Some of these results are doubtful; see the notes after them.", "structure": {"cell": {"a": 4.779, "c": 6.555}, "sites": [["Ta", "3c", 0.5, 0, 0], ["Si", "6i", 0.1583, 0.3166, 0]], "relaxed_in": "r²SCAN", "starting_structure": "a measured one from the Crystallography Open Database"}, "values": {"electron_phonon_coupling_lambda": 0.38, "lambda_by_the_element_that_moves": {"Ta": 0.2, "Si": 0.18}, "three_lowest_branches_share_of_lambda_percent": 31, "most_strongly_coupled_share_of_the_zone_that_gives_half_of_lambda_percent": 40, "superconducting_temperature_K": 0.27, "superconducting_temperature_at_other_mu_star_K": {"0.10": 0.72, "0.16": 0}, "superconducting_temperature_anisotropic_K": 0.29, "superconducting_temperature_by_mcmillans_formula_K": 0.32, "superconducting_temperature_by_allen_and_dynes_formula_K": 0.32, "superconducting_gap_meV": 0.041, "london_penetration_depth_nm": 63, "coherence_length_nm": 1800, "sommerfeld_coefficient_with_phonon_enhancement_mJ_per_K2_per_mol_of_formula_units": 2.9, "states_of_both_spins_at_fermi_level_per_eV_per_atom": 0.3, "plasma_energy_eV": 3.7, "root_mean_square_fermi_speed_1e6_m_per_s": 0.5, "coupling_weighted_logarithmic_mean_phonon_energy_meV": 24, "coupling_weighted_root_mean_square_phonon_energy_meV": 29, "lambda_times_mean_square_phonon_energy_meV2": 320, "phonon_energy_below_which_half_of_lambda_lies_meV": 20, "highest_phonon_energy_meV": 52}, "measured": ["The measured superconducting critical temperature is 0.35 K, on a single crystal (quoted by Roelofs et al., arXiv:2610.05210, 2026).", "Measured: Sommerfeld coefficient 1.07 mJ/(K²·mol of atoms) (low-temperature specific heat).", "Measured: plasma energy 2.7 eV (optical).", "Measured: plasma energy 3.45 eV (optical).", "Measured: superconducting temperature 0.353 K."], "ground_state": {"method": "r²SCAN", "program": "dft", "energy_above_hull_meV_per_atom": 0, "magnetic_order": "none"}, "notes_on_the_results": {"notes": ["The anisotropic transition temperature is from equations that let the gap vary over the Fermi surface, and follow the density of states away from the Fermi level. At a quarter of that temperature, the middle 90% of the states at the Fermi level have gaps of 0.035 to 0.050 meV, a spread of 33% of their mean. With a transition under 1 K, that spread is unsure, and isn't among the values.", "With an eighth of the points on the mesh for the Fermi surface, λ comes out 4% higher, and the transition within 0.1 K. The full mesh's density of states is within 3% of the converged one. The phonons' own mesh wasn't refined. The phonons were calculated directly at only some of the wavevectors that would double the primitive cell, so an instability there could be missed. They are only interpolated at q = (0.5, 0, 0) and q = (0.5, 0, 0.5) in the reciprocal axes of the cell that is given."]}, "run_times": {"this_property": ["r²SCAN single point, 2 runs (9 atoms): 7 s (100 k-points) and 12 s (968 k-points) on 4 vCPUs (AMD EPYC).", "r²SCAN relaxation (9 atoms, 384 k-points, 4 steps): 13 s on 4 vCPUs (AMD EPYC).", "r²SCAN DFPT electron–phonon coupling with its ground state, Boltzmann resistivity and Eliashberg equations (9 atoms, 486 k-points, 18-point q-mesh, 9,216-point fine k- and q-mesh): 26 min on 60 vCPUs (AMD EPYC).", "Together these used 26 vCPU-hours."]}}